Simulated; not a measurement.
{"film": "amorphous In–Ga oxide (In:Ga = 2:1)", "defect": "a proton", "series": "Protons in whole cells of amorphous In–Ga–Zn oxides, from film to film", "method": "Plane-wave PAW DFT in our DFT code, at the one k-point (¼, ¼, ¼) and at the film's own fixed lattice. r²SCAN found the structures, with the middle of a smooth cutoff at 330 eV in the searches and then at 540 eV. HSE06, DD-PBE0 and HISS are single points at those structures, at 510 eV. DD-PBE0 has 1/ε∞ = 0.259 of exact exchange, by the film's calculated ε∞, and HISS is a double range-separated hybrid. An even number of electrons was relaxed without spin, and then tested for a lower magnetic state in r²SCAN, but not in the hybrids. \"HSE06, relaxed\" has each structure converged again in HSE06. The search alone was at the k-point (½, ½, ½). A site is named by the metals about its O in the perfect film. The proton was relaxed from three starts on every O, and from more on the lower ones, with no anneal of the film. The hydride was relaxed in holes throughout the cell, and again about the lowest. A minimum or a hop wasn't kept if its atoms that move over 0.5 Å are 20 or more, and form a chain across the cell, and so join their own images. A glass can relax for good when it's disturbed. So at low or limiting minima the defect was undone and the film relaxed, and any gain of over 0.05 eV was added back there, and at each minimum that is nearer to that film than to the first. That test can miss a gain, so a low site may still owe some of its depth to one. It can also find a gain that a form hadn't taken, which puts that form too high. H⁻ was also searched at a few single sites of the same cell, at (¼, ¼, ¼) and with its hops. The lowest of those forms count too where, after tests for a chain and for a gain, they lie clearly under the others in r²SCAN or in a hybrid's single point. At −1, H was also searched throughout the cell as a hydroxyl beside two electrons that metals trap, mostly by drawing two metals together as the O between them made way. That search was at (¼, ¼, ¼), and passed over any form whose undoing left the glass itself lower. Each such form has its own correction for images. It had no hops, so how fast it arises is unknown. Hops between those minima were then tried in rounds, the likeliest to carry the flow first, by nudged elastic bands or from guessed saddles, and each saddle was converged and relaxed down both sides. It gets the lesser of their gains, and lies no lower than either. A converged elastic band also joins its own ends, at its top, and a low one that failed to was run longer, with twice the images. A band can step over a narrow saddle or a gain, or pass through a minimum or a hop that spans the cell, and so may join its ends too low. The search paired only minima whose O lie within 3.5 Å in the perfect film, and tried at most two hops between two O. But the film can shift two O together, so a last stage also allowed pairs whose O lie further apart, and any hop that was guessed to be low. It tried those that were likely to lower the way across, in up to six rounds. The long-range barrier is the top of the lowest way that was found from a site to its own periodic image, over the cell's lowest site, without the zero-point energy. The diffusivity D is that of one defect in equilibrium on the whole periodic network, as the mean of three axes. The search aims at the lowest way in any direction, so D is often that of one channel, which repeats from cell to cell. Rates are from harmonic transition-state theory with quantum modes and no thermal expansion, times Skodje and Truhlar's tunnelling factor for a parabolic barrier. A prefactor is one saddle's rate divided by exp(−barrier/kT), so it includes the zero-point energy, which the barrier leaves out. Every method's rate has r²SCAN's prefactor, in which any other mode within 15 cm⁻¹ of zero counts as 15. The modes are the whole cell's, at the search's settings. A site's share of the time includes its vibrations' free energy, and a rate from the lowest site counts only for that site's share. Only the sites and saddles that matter most were converged at 540 eV, and have their own hybrids and modes. The rest keep the search's energies, moved as those moved on average, though a hybrid can reorder them by a few tenths of an eV. A linear fit of ours, of the hybrids' energies to interatomic distances, then picked any further minima of charge +1 that a hybrid might put under the lowest, and up to three of those were converged too. One was passed over if it lay in another relaxed film, or if its own or a neighbour's undoing showed a gain in r²SCAN, or by that fit one of over half its depth in a hybrid. No value is the fit's. It also picked saddles to converge, where their assumed heights made a hybrid's way across seem too low or too high. A step's free energy is never taken as lower than that of either end. Where unconverged minima more than halved D in that way, the weightiest were converged too. A missed hop would make D too low, and a missed deeper site too high. A real film also has rarer and deeper sites than one cell, and other defects that trap, so fewer defects should move more slowly there. A formation energy has the Fermi level at the same method's conduction edge, with the atoms at rest, counts O from ½O₂ and H from ½H₂, and has Kumagai and Oba's correction for a charge's images, as the mean over the cell's converged structures at that charge. The level is the Fermi level at which the lowest forms that were found at the two charges tie, wherever they lie in the cell. It's counted from that edge, so one in the gap is negative. D at the edge is for the Fermi level at the conduction edge, if the proton freely becomes the cell's lowest hydride or, where that was searched, its lowest hydroxyl beside two trapped electrons, which are assumed not to move. It counts H's own three modes in each. A hydride can in fact hop, which may raise it by several decades where the (+1/−1) level is in the gap, while a lower form at −1 would lower it. In, Ga and Zn count as bonded to O within 2.65, 2.35 and 2.5 Å, and to H within 2.45, 2.2 and 2.25. A bond to O is broken or made if it passes that by 0.15 Å on both sides. Each quantity is over those cells that have it.", "film's_making": "The film is modelled by 8 cubic, periodic and stoichiometric cells of 180 atoms, with no surface and no hydrogen of their own. A learned potential cooled each from a melt, at 10 K/ps from 1,900 to 700 K, at no pressure. r²SCAN relaxed the cells to zero pressure, though a cube keeps a shear stress of about 1 GPa, and aged them: it put a vacancy (neutral, and +2) or a proton at each O, or a hydride beside each metal atom, relaxed, undid that and relaxed again, and kept any form that was over 0.04 eV lower with no O–O or metal–metal bond. A wider search can still find lower ones. A sputtered or ALD film isn't made so, and its structure may differ.", "known_errors": {"sites": "In six cells of different compositions, r²SCAN's search for the proton went on with more starts at every O and about 70% more hops, which lowered the lowest site in one, by 0.06 eV. An anneal by a learned potential, of 32 ps at up to 900 K, then led to a deeper site in two, by 0.12 and 0.18 eV (9 and 15% of the long-range barrier), or in all six, by up to 0.5, if changes that span the cell count. None of those cells was of lowered density. Some of a site's depth in a hybrid may be a gain of the film's that r²SCAN lacks. The remaining tests were of defects at single sites in such films. Forms in five compositions were relaxed again in cells eight times as large, in r²SCAN at the lower cutoff and with no new search. Some bare vacancies then gave their electrons to the band, and fell by 0.4 to 1.5 eV (30% of r²SCAN's gap or more), so the small cell can hold forms that a film wouldn't. They were all three neutral ones whose filled level lay within 0.3 eV of the conduction edge, three of 13 from there to 0.7, and seven of nine at +1 within 0.6, but none of 13 deeper forms. With electrons kept at the defect, 39 levels moved by 0.05 eV (root mean square; 4% of that gap), and 81 formation energies by 0.06, but 20 others, in which more than five atoms move over 0.5 Å, by 0.18 (15%). At the same structures, 16 r²SCAN levels differed in VASP by 0.04 eV, and 40 formation energies by 0.07 (root mean squares; 3 and 5% of the gap). From each method's conduction edge, 29 levels lay on average 0.57 eV higher in r²SCAN than in the RPA with G₀W₀'s edge, and 0.40 higher in HSE06 (19 and 14% of G₀W₀'s gap). DD-PBE0's and HISS's differed from the RPA's by 2 and 5% of it (root mean squares), though their gaps are 17% wider. Those tests were made before the hydroxyl was searched at −1. With about twice the starts its energy stayed within 0.05 eV at 17 of 24 sites, fell at six, by up to 0.3 eV (about 25% of r²SCAN's gap), and rose at one, by 0.4. A site then also starts from the whole cell's other minima, which lowered about one in eight, by a median of 0.3 eV and up to 1.2. Others may be missed by as much. In cells eight times as large, 20 forms with two electrons trapped beside one H were relaxed again too. Five of the nine whose filled level lay over r²SCAN's conduction edge or within 0.3 eV of it gave them to the band, but none of 11 deeper ones. With their electrons kept, their levels moved by 0.05 eV (root mean square; 3% of r²SCAN's gap). With the hydroxyl, 13 r²SCAN levels differed in VASP by 0.02 eV (2% of the gap), and 11 lay on average 0.57 eV over the RPA's, HSE06's 0.36 over, DD-PBE0's 0.04 under and HISS's 0.06 over (19, 12, 1 and 2% of G₀W₀'s gap). The correction for images puts its whole charge at the H, which by a model of two point charges lowers its level by about 0.02 eV.", "diffusion": "In six cells of different compositions, r²SCAN's search went on with more starts at every O and about 70% more hops, but within its limits on which minima it pairs. That moved the barrier by at most 0.04 eV (3%), and D at 300 °C by at most 0.4 of a decade. An anneal by a learned potential, of 32 ps at up to 900 K, then led to a deeper site in two, by 0.12 and 0.18 eV (9 and 15% of the barrier, and about a decade in D), or in all six, by up to 0.5, if changes that span the cell count. In 14 cells the lowest site and the two weightiest saddles were converged again in a cell eight times as large, in r²SCAN at the lower cutoff and with no new search. The heights of 27 saddles moved by 0.12 eV (root mean square; 9% of the mean barrier), and by up to 0.3, while 1 didn't converge. None of those cells was of lowered density. Some of a site's depth in a hybrid may be a gain of the film's that r²SCAN lacks. The remaining tests were of single hops in such films. At the full cutoff and with opposite finite differences, 12 hops' r²SCAN prefactors moved by 0.08 of a decade (root mean square; 20%), but the harmonic approximation itself wasn't tested. At the same structures, 31 r²SCAN barriers differed in VASP by 0.05 eV (root mean square; 6%). Against the RPA at the same structures, 36 barriers of defects with H were on average 12% lower in r²SCAN, and 7 to 8% in HSE06 and DD-PBE0, while HISS's scattered by 12%. For 24 of bare vacancies, the root mean square difference was 5% in HSE06 and DD-PBE0, 10% in r²SCAN and 14% in HISS."}, "lab_check": {"sites": "We found no measured thermodynamic level or formation energy of this defect in an amorphous film, so those and their trends with composition are unchecked. r²SCAN and HSE06 make H a shallow donor in crystalline ZnO, In₂O₃ and β-Ga₂O₃, as H or muonium is observed to be, while DD-PBE0 and HISS put its (+1/−1) level 0.3 eV under β-Ga₂O₃'s conduction edge. In dense amorphous InGaZnO₄ each method makes the lowest H⁺ stabler than the lowest H⁻ up to the conduction edge, in all eight cells, and in HSE06 no neutral atom was stable at any of 58 sites, as measured carriers and muons imply. A hydroxyl beside two trapped electrons, which was searched after that check, is stabler than the cell's lowest H⁺ at the edge in one of them in DD-PBE0 and HISS, and in none in r²SCAN or HSE06. With no bar set, H⁻'s filled level there (at the 50 or so sites where it stood out from the valence band) was on average 27% shallower in HSE06 than a measured state that grows with H but may be OH's, and 3 to 6% deeper in HISS and DD-PBE0. Five of hydrogen's harmonic wavenumbers in crystalline ZnO and In₂O₃ were 5.3% from measured ones in r²SCAN (root mean square, with the stretches' anharmonicity taken out), which just misses our bar of 5%. HSE06's gap of amorphous InGaZnO₄ is 21% under measured ones, and DD-PBE0's and HISS's are 8 to 9% over.", "diffusion": "For H⁺ in crystalline In₂O₃, HSE06's diffusivity at 450 °C was 6 times the measured one, within our bar of 30 times, but its activation energy was 44% (0.21 eV) too high, which misses our bar of 25%. In amorphous InGaZnO₄, HSE06's diffusivity (a geometric mean of eight cells) was off from four measured ones by a factor of 12 (from the logarithms' root mean square), within the bar of 30, being about 12 times too low at 100 °C and 19 times too high at 400. Its activation energy was 54% (0.44 eV) over the slope through those four, which misses the bar of 25%, and the other methods' were 46 to 68% over. The search was widened after the first comparison, in which HSE06 had a factor of 14 and 61%. The four are from one study, by way of a later paper's figure, of films rich in H whose ratio we took to be 1:1:1, and don't lie on one line: deuterium's slope up to 200 °C is 0.89 eV, and H's from 300 °C is 1.29. In crystalline ZnO, where we set no bar as measured slopes disagree, HSE06's diffusivity at 300 °C was about 85 times two measured ones, which traps may lower. Models of films' anneals and transistors' drift that were built on like calculations have missed their tests against measurements."}, "density_g/cm³": 6.44, "cells": 8, "the level (+1/−1) between a cell's lowest forms, with H⁻ alone at −1, from the conduction edge, in eV": {"cells": 8, "mean": {"r²SCAN": 1.28, "HSE06": 1.11, "DD-PBE0": 0.77, "HISS": 0.71, "HSE06, relaxed": 1.07}, "standard_deviation": {"r²SCAN": 0.12, "HSE06": 0.13, "DD-PBE0": 0.13, "HISS": 0.14, "HSE06, relaxed": 0.13}, "least": {"r²SCAN": 1.08, "HSE06": 0.88, "DD-PBE0": 0.54, "HISS": 0.45, "HSE06, relaxed": 0.83}, "most": {"r²SCAN": 1.43, "HSE06": 1.24, "DD-PBE0": 0.9, "HISS": 0.89, "HSE06, relaxed": 1.2}}, "the level (+1/−1) between a cell's lowest forms, with the lower of H⁻ and a hydroxyl beside two trapped electrons, from the conduction edge, in eV": {"cells": 8, "mean": {"r²SCAN": 0.98, "HSE06": 0.81, "DD-PBE0": 0.49, "HISS": 0.5, "HSE06, relaxed": 0.77}, "standard_deviation": {"r²SCAN": 0.12, "HSE06": 0.15, "DD-PBE0": 0.15, "HISS": 0.17, "HSE06, relaxed": 0.15}, "least": {"r²SCAN": 0.74, "HSE06": 0.53, "DD-PBE0": 0.2, "HISS": 0.21, "HSE06, relaxed": 0.5}, "most": {"r²SCAN": 1.12, "HSE06": 1.05, "DD-PBE0": 0.72, "HISS": 0.72, "HSE06, relaxed": 0.99}, "note": "In 5 of those cells it rests on a trap that is shallow in r²SCAN, and half or more of such forms ionised in a larger cell."}, "a cell's lowest formation energy at charge +1, with the Fermi level at the conduction edge, in eV": {"cells": 8, "mean": {"r²SCAN": -1.42, "HSE06": -1.3, "DD-PBE0": -0.97, "HISS": -1.01, "HSE06, relaxed": -1.24}, "standard_deviation": {"r²SCAN": 0.09, "HSE06": 0.13, "DD-PBE0": 0.13, "HISS": 0.19, "HSE06, relaxed": 0.14}, "least": {"r²SCAN": -1.53, "HSE06": -1.5, "DD-PBE0": -1.18, "HISS": -1.34, "HSE06, relaxed": -1.44}, "most": {"r²SCAN": -1.26, "HSE06": -1.1, "DD-PBE0": -0.77, "HISS": -0.76, "HSE06, relaxed": -1.05}}, "a cell's lowest formation energy at charge −1 as H⁻, with the Fermi level at the conduction edge, in eV": {"cells": 8, "mean": {"r²SCAN": 1.14, "HSE06": 0.92, "DD-PBE0": 0.57, "HISS": 0.4, "HSE06, relaxed": 0.9}, "standard_deviation": {"r²SCAN": 0.2, "HSE06": 0.22, "DD-PBE0": 0.22, "HISS": 0.26, "HSE06, relaxed": 0.22}, "least": {"r²SCAN": 0.8, "HSE06": 0.59, "DD-PBE0": 0.24, "HISS": 0.1, "HSE06, relaxed": 0.55}, "most": {"r²SCAN": 1.42, "HSE06": 1.15, "DD-PBE0": 0.8, "HISS": 0.69, "HSE06, relaxed": 1.11}}, "the long-range barrier at charge +1, in eV": {"cells": 8, "mean": {"r²SCAN": 1.34, "HSE06": 1.35, "DD-PBE0": 1.36, "HISS": 1.44, "HSE06, relaxed": 1.34}, "standard_deviation": {"r²SCAN": 0.08, "HSE06": 0.11, "DD-PBE0": 0.12, "HISS": 0.18, "HSE06, relaxed": 0.11}, "least": {"r²SCAN": 1.22, "HSE06": 1.22, "DD-PBE0": 1.22, "HISS": 1.21, "HSE06, relaxed": 1.21}, "most": {"r²SCAN": 1.44, "HSE06": 1.49, "DD-PBE0": 1.51, "HISS": 1.71, "HSE06, relaxed": 1.48}}, "D's activation energy from 100 to 400 °C, in eV": {"cells": 8, "mean": {"r²SCAN": 1.25, "HSE06": 1.26, "DD-PBE0": 1.27, "HISS": 1.39, "HSE06, relaxed": 1.26}, "standard_deviation": {"r²SCAN": 0.08, "HSE06": 0.13, "DD-PBE0": 0.14, "HISS": 0.19, "HSE06, relaxed": 0.12}, "least": {"r²SCAN": 1.12, "HSE06": 1.09, "DD-PBE0": 1.09, "HISS": 1.16, "HSE06, relaxed": 1.09}, "most": {"r²SCAN": 1.35, "HSE06": 1.43, "DD-PBE0": 1.44, "HISS": 1.68, "HSE06, relaxed": 1.42}}, "the formation energy at charge +1 at the top of the lowest way of hops across a cell, with the Fermi level at the conduction edge, in eV": {"cells": 8, "mean": {"r²SCAN": -0.08, "HSE06": 0.05, "DD-PBE0": 0.39, "HISS": 0.43, "HSE06, relaxed": 0.1}, "standard_deviation": {"r²SCAN": 0.07, "HSE06": 0.1, "DD-PBE0": 0.1, "HISS": 0.09, "HSE06, relaxed": 0.08}, "least": {"r²SCAN": -0.17, "HSE06": -0.07, "DD-PBE0": 0.27, "HISS": 0.34, "HSE06, relaxed": -0.03}, "most": {"r²SCAN": 0.01, "HSE06": 0.21, "DD-PBE0": 0.56, "HISS": 0.56, "HSE06, relaxed": 0.23}}, "log10 of D, in cm²/s, at 100 °C": {"cells": 8, "mean": {"r²SCAN": -18.5, "HSE06": -18.5, "DD-PBE0": -18.6, "HISS": -19.8, "HSE06, relaxed": -18.4}, "standard_deviation": {"r²SCAN": 0.8, "HSE06": 1.3, "DD-PBE0": 1.4, "HISS": 2.1, "HSE06, relaxed": 1.3}}, "log10 of D, in cm²/s, at 200 °C": {"cells": 8, "mean": {"r²SCAN": -14.9, "HSE06": -14.9, "DD-PBE0": -15.0, "HISS": -15.8, "HSE06, relaxed": -14.8}, "standard_deviation": {"r²SCAN": 0.6, "HSE06": 0.9, "DD-PBE0": 1.0, "HISS": 1.6, "HSE06, relaxed": 0.9}}, "log10 of D, in cm²/s, at 300 °C": {"cells": 8, "mean": {"r²SCAN": -12.6, "HSE06": -12.5, "DD-PBE0": -12.6, "HISS": -13.3, "HSE06, relaxed": -12.5}, "standard_deviation": {"r²SCAN": 0.5, "HSE06": 0.7, "DD-PBE0": 0.7, "HISS": 1.2, "HSE06, relaxed": 0.7}}, "log10 of D, in cm²/s, at 400 °C": {"cells": 8, "mean": {"r²SCAN": -11.0, "HSE06": -10.9, "DD-PBE0": -10.9, "HISS": -11.5, "HSE06, relaxed": -10.8}, "standard_deviation": {"r²SCAN": 0.4, "HSE06": 0.5, "DD-PBE0": 0.6, "HISS": 1.0, "HSE06, relaxed": 0.6}}, "log10 of D at the edge, in cm²/s, at 100 °C": {"cells": 8, "mean": {"r²SCAN": -18.5, "HSE06": -18.5, "DD-PBE0": -18.6, "HISS": -19.8, "HSE06, relaxed": -18.4}, "standard_deviation": {"r²SCAN": 0.8, "HSE06": 1.3, "DD-PBE0": 1.4, "HISS": 2.1, "HSE06, relaxed": 1.3}}, "log10 of D at the edge, in cm²/s, at 200 °C": {"cells": 8, "mean": {"r²SCAN": -14.9, "HSE06": -14.9, "DD-PBE0": -15.0, "HISS": -15.8, "HSE06, relaxed": -14.8}, "standard_deviation": {"r²SCAN": 0.6, "HSE06": 0.9, "DD-PBE0": 1.0, "HISS": 1.6, "HSE06, relaxed": 0.9}}, "log10 of D at the edge, in cm²/s, at 300 °C": {"cells": 8, "mean": {"r²SCAN": -12.6, "HSE06": -12.5, "DD-PBE0": -12.6, "HISS": -13.3, "HSE06, relaxed": -12.5}, "standard_deviation": {"r²SCAN": 0.5, "HSE06": 0.7, "DD-PBE0": 0.7, "HISS": 1.2, "HSE06, relaxed": 0.7}}, "log10 of D at the edge, in cm²/s, at 400 °C": {"cells": 8, "mean": {"r²SCAN": -11.0, "HSE06": -10.9, "DD-PBE0": -10.9, "HISS": -11.5, "HSE06, relaxed": -10.8}, "standard_deviation": {"r²SCAN": 0.4, "HSE06": 0.5, "DD-PBE0": 0.6, "HISS": 1.0, "HSE06, relaxed": 0.6}}, "r²SCAN's_energy_at_charge_+1,_over_its_cell's_mean,_by_the_metals_about_the_O_eV": {"In3": "-0.32, with a standard deviation of 0.31 over 86 sites", "In2Ga": "-0.19, with a standard deviation of 0.33 over 200 sites", "InGa2": "-0.07, with a standard deviation of 0.38 over 94 sites", "In4": "0.09, with a standard deviation of 0.32 over 119 sites", "In3Ga": "0.16, with a standard deviation of 0.37 over 233 sites", "In2Ga2": "0.17, with a standard deviation of 0.33 over 81 sites", "Ga3": "0.31, with a standard deviation of 0.58 over 12 sites", "InGa3": "0.44, with a standard deviation of 0.29 over 9 sites"}}